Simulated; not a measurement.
{"formula": "Ag3TaI2F6", "space_group": "C2/m", "property": "relaxed structure and formation energy", "method": {"name": "r²SCAN", "program": "dft", "known_error": "On oxides and halides in our tests, it missed measured formation enthalpies by 0.07 eV per atom and volumes by 1% on average. Its competing phases and elements may have used any of our builds. Put on one zero, their energies agreed within 0.13 meV per atom in nine of ten, but about one magnetic run in fifty ended in another state."}, "notes": ["The values with spin–orbit coupling rest on a further run, with no atom moved. All the others leave it out.", "The hull is built from a list of measured and predicted phases of these elements, in the same method. Most of those were relaxed by a learned potential and then loosely by DFT, which in a few left the potential's cell as it was.", "In our tests the cohesive energies of 22 transition metals missed by 0.4 eV per atom on average, and a compound carries its elements' errors in proportion.", "A label such as Ag1 counts that element's sites, in the structure's order.", "Our list of phases has no other structure of this formula, so none was compared.", "r²SCAN puts Cu's and Ag's filled d levels too high, so such a compound's gap is typically 1 to 2 eV too narrow, and can close."], "structure": {"cell": {"a": 14.233, "b": 7.379, "c": 4.848, "beta": 92.61}, "sites": [["Ag", "2a", 0, 0, 0], ["Ag", "4f", 0.25, 0.25, 0.5], ["Ta", "2d", 0, 0.5, 0.5], ["I", "4i", 0.1883, 0, 0.1265], ["F", "4i", 0.3884, 0, 0.7039], ["F", "8j", 0.0544, 0.3152, 0.732]], "relaxed_in": "r²SCAN", "before_relaxation": {"source": "a calculated one from the Alexandria database", "space_group": "C2/m", "cell": {"a": 14.618, "b": 7.565, "c": 5.1, "beta": 97.64}, "sites": [["Ag", "2a", 0, 0, 0], ["Ag", "4f", 0.25, 0.25, 0.5], ["Ta", "2d", 0, 0.5, 0.5], ["I", "4i", 0.1871, 0, 0.1399], ["F", "4i", 0.3935, 0, 0.6876], ["F", "8j", 0.0577, 0.3179, 0.7298]]}}, "values": {"formation_energy_eV_per_atom": -2.079, "energy_above_hull_meV_per_atom": 2, "cohesive_energy_eV_per_atom": 4.11, "band_gap_eV": 2.74, "gap_is_direct": false, "least_direct_gap_eV": 2.76, "density_g_per_cm3": 5.7, "volume_Å3_per_atom": 21.19, "magnetic_order": "none", "formation_energy_with_spin_orbit_eV_per_atom": -2.071, "band_gap_with_spin_orbit_eV": 2.69, "least_direct_gap_with_spin_orbit_eV": 2.74, "dimensions_of_bonding": 3, "is_polar": false, "nearest_neighbours_Å": {"Ta–F": 1.91, "Ag–I": 2.7}, "neighbours": {"Ag1": "2 I at 2.72 Å and 4 F at 2.79 Å", "Ag2": "4 I (2 at 2.70 and 2 at 3.69 Å), 4 F (2 at 2.84 and 2 at 3.09 Å) and 2 Ag at 3.69 Å", "Ta": "6 F at 1.91 Å [TaF₆ octahedron]", "I": "5 Ag (2 at 2.70, 1 at 2.72 and 2 at 3.69 Å)", "F1": "1 Ta at 1.91 Å and 2 Ag at 2.84 Å", "F2": "1 Ta at 1.91 Å and 1 Ag at 2.79 Å (Ta–F–Ag 139°)"}, "lowest_mixture_of_other_formulas": [{"formula": "AgTaF6", "space_group": "P4_2/mcm", "share_of_atoms": 0.667, "formation_energy_eV_per_atom": -2.966, "structure_is_from": "the Materials Project"}, {"formula": "AgI", "space_group": "P6_3mc", "share_of_atoms": 0.333, "formation_energy_eV_per_atom": -0.311, "structure_is_from": "the Materials Project"}], "energy_above_that_mixture_meV_per_atom": 2}, "notes_on_the_results": {"notes": ["DFT reaches this structure both by itself and after a learned potential has taken the relaxation's first steps. No distortion of lower symmetry was looked for, except any that an order of spins or orbitals brings, so the crystal may be unstable against one.", "Through its 2 I and 4 F, Ag1 shares edges with 4 Ag, and corners with 4 Ag (Ag–I–Ag 116°) and 4 Ta. Through its 4 I and 4 F, Ag2 shares faces with 2 Ag, edges with 4 Ag and 2 Ta, and corners with 6 Ag. Through its 6 F, Ta shares edges with 4 Ag, and corners with 4 Ag.", "The formation energy is relative to fcc Ag, bcc Ta, solid I₂ and F₂ molecules.", "No moments survive from a start with parallel spins.", "The band gap is indirect, from the zone-boundary point k = (1, 0, −0.5) to Γ. The least direct gap lies at Γ. Here k is in the reciprocal axes of the conventional cell."]}, "run_times": {"relaxation_and_ground_state": ["The learned potential PET-MAD, first guess at the structure, which DFT may not use (12 atoms): 11 s on 4 vCPUs (AMD EPYC).", "r²SCAN single point, 3 runs (12 atoms): from 6 s (24 k-points) to 24 s (48 k-points, spin-polarised) on 4 vCPUs (Intel Xeon), summing to 52 s.", "r²SCAN relaxation, 2 runs (12 atoms): 9 s (48 k-points, 9 steps) and 15 s (144 k-points, 2 steps) on 16 vCPUs (Intel Xeon).", "r²SCAN relaxation, 2 runs (12 atoms, 24 k-points): 14 s (5 steps) and 21 s (6 steps) on 4 vCPUs (Intel Xeon).", "r²SCAN single point with band energies (12 atoms, 36 k-points, bands at 85 k-points): 16 s on 16 vCPUs (Intel Xeon).", "r²SCAN single point with band energies, 2 runs (12 atoms, 36 k-points): 9 s (bands at 10 k-points) and 11 s (bands at 20 k-points) on 4 vCPUs (Intel Xeon).", "r²SCAN+SOC single point with band energies (12 atoms, 24 k-points, bands at 10 k-points): 10 s on 16 vCPUs (Intel Xeon).", "Together these used 21 vCPU-minutes."]}}